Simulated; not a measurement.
{"series": "The residual resistivity of Al (fcc) with Ag on sites of Al", "what_changes": "their number", "about": "These values are gathered from the members' own records, and the series may have further members that aren't given here. A pair of members is compared in the methods that have both. The methods disagree on it if two put it in opposite orders, each by more than any stated margin, and it's otherwise too close to tell if one is within that margin. Signs are counted likewise. A percentage is null where the mean size is within the margin. Agreement between methods doesn't show that they're right.", "quantities": [{"quantity": "the residual resistivity, in µΩ·cm", "methods_and_checks": ["The Kubo–Greenwood formula on plane-wave DFT in VASP, with our own extrapolation from an added scattering rate η to none, in three random supercells of about 200 sites, with their atoms at rest after relaxations by a learned potential and then PBEsol. The cells' scatter leaves a value unsure by several per cent or more, in all the methods alike, so close members' order is unsure. We didn't calculate whether a crystal would hold so much disorder. We compared about 680 of our results with about 3 defects for each 100 sites, in PBEsol, with the dilute limit by another method and program, which they needn't match exactly. In hosts with ample carriers, about 530 defects with no spin gave a median of 0.99 times that limit, with four fifths between 0.78 and 1.22 times, and all between 0.3 and 2.5. Another 70 weak scatterers, whose limit is under 5 µΩ·cm, gave 0.8 to 2.3 times, and 34 that were run with spin 0.2 to 1.9. In semimetals and other hosts with few carriers, 46 gave 0.1 to 3.3 times. That leaves out the cases that we call unresolved and ten whose guests lay in another place, and no larger amount was compared. The functionals share these errors, so their spread is no bound on them. This method narrowly passed its lab check on crystals. r²SCAN (or PBEsol, for three with moments) was off by a factor of 1.32 on average, where our limit for passing is 1.35, against the measured residual resistivities of 21 crystals with 2 to 26% of vacancies or solutes. It gave 0.6 to 1.3 times the measured value, but 3.5 times for one nitride whose perfect crystal is unstable. It put in the right order all ten pairs that differ only in amount, and whose measured values differ by over 20%. None had interstitials or exchanged atoms, and none was of NiAl, TiN, Ru, Mo, Rh or Ir."], "members": [{"member": "2.9 for each 100 of all its sites", "r²SCAN": 2.9, "PBEsol": 2.8, "LDA": 2.7}, {"member": "5.8 for each 100 of all its sites", "r²SCAN": 5.4, "PBEsol": 5.2, "LDA": 5.1}, {"member": "12.0 for each 100 of all its sites", "r²SCAN": 10.9, "PBEsol": 9.9, "LDA": 9.6}], "agreement": {"margin": 2.0, "all methods": {"on_each_member's_sign": {"agree": 3, "disagree": 0}, "on_each_pair's_order": {"agree": 3, "disagree": 0}}, "PBEsol against r²SCAN": {"on_each_member's_sign": {"agree": 3, "disagree": 0}, "on_each_pair's_order": {"agree": 3, "disagree": 0}, "mean_difference": -0.433, "mean_absolute_difference_as_percent_of_the_mean_size": 6.8, "mean_absolute_difference_in_changes_between_members_as_percent_of_their_mean_size": 11.2}, "LDA against r²SCAN": {"on_each_member's_sign": {"agree": 3, "disagree": 0}, "on_each_pair's_order": {"agree": 3, "disagree": 0}, "mean_difference": -0.6, "mean_absolute_difference_as_percent_of_the_mean_size": 9.4, "mean_absolute_difference_in_changes_between_members_as_percent_of_their_mean_size": 13.8}}}]}